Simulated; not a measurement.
{"material": "amorphous SiO₂/largely crystalline HfO₂ with an oxide layer of 75% Sn and 25% La", "family": "dipole layers between amorphous silica and largely crystalline hafnia", "design": {"dopant": "Sn", "codopant": "La", "share": 25}, "added_cations_1e14_per_cm2": {"La": 1.81, "Sn": 5.44}, "method": "Learned potentials made this structure. NEP89 quenched the two films, and PET-MAD relaxed them, and then, with every mass set to 25 u, melted the middle of the stack at 5000 K, held it at 3200 K for 4.5 ps, cooled it to 1400 K in 9 ps and then to 100 K, and relaxed it. r²SCAN at 500 eV (PAW, Γ point, dipole correction) then relaxed it for up to 12 steps, towards 0.12 eV/Å. Atoms tagged 0 stayed where the potentials put them, and those tagged 2 moved as one body. The undoped stacks' and crystalline oxides' values were calculated beforehand in the DFT code, with the same PAW files. A threshold shift is the vacuum step of a blank, which is the same stack with a layer of HfO₂, less this stack's.", "check_against_measurements": "This method missed its check: for six elements, differences between mean shifts were 0.32 V off, where 0.25 was allowed and predicting no change gives 0.44. That supports a large change's direction, and not its size. The other quantities are unchecked. No measured shift was compared for Sn.", "limits": "There is no silicon channel, gate metal or fixed charge, and the layer was put at the interface by hand. The potentials have no explicit long-range electrostatics. PET-MAD's energies favour large dipoles more than r²SCAN's do, so it probably exaggerates differences between layers. The slab's free faces can set its gap. The melt's height is fixed by an assumed volume for each oxide, which the added thickness mostly repeats.", "note": "This is one small glass. Its step scatters from glass to glass by 0.6 to 1.2 V, depending on the layer, so only the mean of many is a prediction. A state's shares are as the DFT code divides it among the atoms, and another division would give other shares.", "zero_of_the_shifts": "The blank only adds HfO₂ to HfO₂, which should shift nothing, yet its vacuum step lies 0.26 ± 0.05 V from that of the stack with no layer, for an unknown cause. So the zero of these shifts is unsure by about that much, and those from the blank were mostly more negative than the measured ones. This layer's mean shift is negative from the blank and positive from the stack with no layer, so the calculation doesn't show which way it moves a threshold.", "threshold_shift_of_all_cells_V": {"mean": -0.218, "standard_error": 0.074, "cells": 124, "mean_from_the_stack_with_no_layer": 0.048}, "r2SCAN": {"vacuum_step_hafnia_less_silica_eV": -1.709, "slab_gap_eV": 2.191, "highest_filled_state_shares": {"O": 0.94, "Si": 0.04, "Hf": 0.0, "Sn": 0.0, "La": 0.02}, "lowest_empty_state_shares": {"O": 0.57, "Si": 0.02, "Hf": 0.03, "Sn": 0.36, "La": 0.01}, "threshold_shift_V": -0.131, "largest_force_left_eV_per_angstrom": 0.523, "dopants": {"La": {"effective_coordination_number": 4.79, "oxygen_bond_angstrom": 2.408, "share_of_its_oxygens_on_Si": 0.56, "share_of_its_oxygens_on_Hf": 0.11}, "Sn": {"effective_coordination_number": 4.98, "oxygen_bond_angstrom": 2.041, "share_of_its_oxygens_on_Si": 0.3, "share_of_its_oxygens_on_Hf": 0.57}}, "Si_O_Si_bridges": 42, "oxygens_on_one_Si": 12, "O_O_bonds": 0}, "structure_from_the_learned_potentials": {"cell_angstrom": [10.5, 10.5, 30.0], "elements": "O Si O Si O O Si Si O Si O Si O O O O Si O O O O Si Si O O O Si O O O O O Si O O O O Si O O O O Si O O Si Si Si O O O Si O O Si O O O O O O Si Si O O O O O Si Si Si Si O Hf O O Hf O O O Hf Hf O O O Hf O Hf O Hf O O Hf O O O O Hf O O O O O Hf Hf O O Hf Hf O O Hf Hf O Hf O O Hf O O O O O O O O Hf O Hf O Hf O O O O O O Hf O O O Hf Hf Hf O O O Sn O O O O O Sn O O O O La O O La Sn Sn Sn O Sn", "tags": "00111000011111000101011110011001010101110110101111110011011000000000001111222222211212111121222212111111212122222222212111122221112212121111211111111111111111111111111", "positions_angstrom": [[10.264, 2.8, 5.716], [2.263, 7.018, 7.26], [7.59, 5.714, 13.043], [1.81, 3.923, 16.022], [3.749, 7.068, 11.237], [3.798, 2.827, 8.505], [10.419, 5.594, 7.756], [8.931, 3.667, 6.225], [3.517, 6.931, 6.257], [6.62, 5.094, 11.766], [1.905, 2.401, 10.259], [3.142, 3.406, 9.927], [7.194, 3.601, 11.618], [4.623, 0.389, 10.858], [2.628, 7.058, 8.841], [5.298, 7.05, 8.081], [6.586, 6.3, 8.673], [3.01, 3.012, 16.674], [7.691, 7.498, 8.738], [1.368, 7.857, 10.747], [1.378, 5.684, 7.077], [1.483, 1.538, 11.553], [4.315, 1.621, 11.873], [9.191, 2.497, 10.227], [0.878, 0.064, 11.242], [4.754, 1.205, 6.564], [3.985, 2.627, 6.901], [6.863, 1.433, 10.16], [0.46, 2.492, 12.391], [5.816, 10.239, 8.535], [1.142, 0.468, 6.346], [9.429, 9.536, 15.933], [9.658, 3.0, 8.786], [5.329, 1.729, 13.113], [2.437, 2.69, 6.352], [2.158, 5.501, 15.776], [10.167, 6.987, 8.532], [8.488, 5.233, 14.36], [2.598, 4.96, 10.182], [8.253, 1.317, 12.436], [7.506, 3.908, 5.438], [9.575, 9.001, 10.113], [6.04, 0.024, 10.109], [3.308, 9.922, 7.656], [2.817, 1.334, 12.463], [5.055, 7.336, 6.494], [0.684, 9.299, 10.211], [9.061, 7.501, 9.627], [6.438, 5.732, 10.249], [1.424, 3.271, 14.601], [6.794, 9.375, 10.91], [4.432, 6.739, 12.655], [1.452, 8.335, 6.752], [1.031, 9.946, 8.753], [2.5, 6.647, 10.337], [4.267, 3.036, 11.049], [5.306, 8.948, 6.27], [0.764, 0.88, 16.228], [8.845, 6.77, 11.019], [5.923, 6.235, 5.628], [10.247, 4.506, 8.938], [1.723, 9.815, 7.331], [6.281, 4.722, 6.2], [6.855, 5.044, 7.689], [4.933, 3.802, 6.272], [8.547, 2.899, 7.608], [9.44, 5.187, 6.535], [0.447, 2.175, 8.201], [0.943, 2.064, 6.631], [4.836, 10.209, 7.229], [0.457, 3.754, 13.39], [7.874, 2.212, 11.121], [6.849, 9.725, 14.269], [6.011, 0.547, 20.301], [0.612, 6.285, 24.498], [0.606, 8.727, 24.56], [9.361, 2.339, 24.137], [2.357, 6.334, 22.539], [4.107, 6.284, 24.496], [2.358, 1.087, 22.555], [2.357, 7.58, 24.128], [4.448, 3.938, 19.333], [9.434, 3.996, 13.893], [9.358, 9.059, 22.746], [0.669, 10.298, 20.902], [5.86, 2.339, 24.137], [5.87, 3.524, 17.627], [9.658, 0.765, 17.654], [0.387, 8.578, 13.388], [2.247, 6.605, 20.465], [5.855, 6.338, 22.539], [1.184, 7.918, 15.78], [0.61, 4.922, 23.021], [2.358, 3.805, 22.74], [7.609, 8.727, 24.561], [0.609, 3.484, 24.556], [7.792, 10.303, 20.93], [9.358, 7.583, 24.13], [0.639, 4.945, 20.747], [2.683, 0.217, 18.381], [0.153, 6.737, 17.856], [9.092, 4.63, 18.806], [2.556, 2.886, 19.661], [2.16, 0.97, 20.233], [4.108, 10.174, 23.037], [7.886, 1.332, 18.289], [9.361, 6.335, 22.542], [2.143, 6.948, 17.36], [7.61, 10.175, 23.04], [5.86, 3.81, 22.742], [7.61, 1.042, 24.514], [2.359, 2.337, 24.138], [0.608, 10.174, 23.038], [9.362, 3.805, 22.738], [7.612, 4.921, 23.019], [0.612, 1.04, 24.514], [4.106, 8.725, 24.558], [9.487, 9.138, 20.425], [4.11, 1.039, 24.513], [7.52, 5.282, 20.976], [3.966, 10.474, 20.745], [5.441, 2.47, 20.093], [9.709, 9.54, 18.514], [5.86, 9.063, 22.75], [7.612, 3.484, 24.552], [5.859, 1.091, 22.555], [5.858, 7.581, 24.128], [4.022, 5.044, 20.905], [9.299, 5.992, 20.397], [9.493, 6.528, 14.782], [4.108, 4.921, 23.021], [2.357, 9.06, 22.747], [5.802, 5.654, 18.903], [9.359, 1.086, 22.557], [2.418, 5.37, 18.714], [7.607, 6.287, 24.492], [2.2, 8.078, 19.031], [0.756, 3.797, 18.981], [2.692, 10.155, 15.007], [5.926, 8.829, 19.721], [4.108, 3.482, 24.554], [7.401, 5.012, 17.663], [4.066, 9.045, 18.968], [6.074, 6.91, 20.474], [1.02, 5.208, 12.874], [8.128, 7.618, 20.209], [0.262, 7.514, 20.657], [9.416, 7.65, 16.65], [5.337, 0.319, 18.4], [4.058, 7.539, 20.494], [3.935, 8.088, 17.133], [0.557, 3.846, 17.033], [0.29, 1.808, 19.001], [6.252, 1.623, 17.146], [5.154, 5.276, 12.489], [5.578, 7.766, 13.109], [3.253, 7.036, 13.791], [7.613, 1.788, 15.666], [4.782, 8.929, 14.996], [7.708, 6.957, 17.293], [4.83, 0.843, 15.911], [7.942, 8.356, 12.471], [6.99, 1.134, 13.939], [1.232, 6.795, 14.032], [2.878, 1.021, 16.511], [7.672, 4.801, 15.674], [0.726, 9.756, 14.962]]}, "structure_after_r2SCAN": {"cell_angstrom": [10.5, 10.5, 30.0], "elements": "O Si O Si O O Si Si O Si O Si O O O O Si O O O O Si Si O O O Si O O O O O Si O O O O Si O O O O Si O O Si Si Si O O O Si O O Si O O O O O O Si Si O O O O O Si Si Si Si O Hf O O Hf O O O Hf Hf O O O Hf O Hf O Hf O O Hf O O O O Hf O O O O O Hf Hf O O Hf Hf O O Hf Hf O Hf O O Hf O O O O O O O O Hf O Hf O Hf O O O O O O Hf O O O Hf Hf Hf O O O Sn O O O O O Sn O O O O La O O La Sn Sn Sn O Sn", "tags": "00111000011111000101011110011001010101110110101111110011011000000000001111222222211212111121222212111111212122222222212111122221112212121111211111111111111111111111111", "positions_angstrom": [[10.264, 2.8, 5.716], [2.263, 7.018, 7.26], [7.494, 5.622, 12.909], [1.583, 3.841, 15.836], [3.758, 7.027, 11.193], [3.798, 2.827, 8.505], [10.419, 5.594, 7.756], [8.931, 3.667, 6.225], [3.517, 6.931, 6.257], [6.493, 4.999, 11.694], [1.946, 2.325, 10.229], [3.128, 3.388, 9.902], [7.11, 3.532, 11.521], [4.707, 0.404, 10.955], [2.628, 7.058, 8.841], [5.298, 7.05, 8.081], [6.586, 6.3, 8.673], [2.707, 2.951, 16.662], [7.691, 7.498, 8.738], [1.343, 7.778, 10.738], [1.378, 5.684, 7.077], [1.552, 1.451, 11.519], [4.36, 1.693, 11.885], [9.194, 2.505, 10.233], [1.016, -0.053, 11.262], [4.754, 1.205, 6.564], [3.985, 2.627, 6.901], [6.96, 1.313, 10.15], [0.409, 2.32, 12.273], [5.816, 10.239, 8.535], [1.142, 0.468, 6.346], [9.059, 9.366, 15.477], [9.658, 3.0, 8.786], [5.366, 1.981, 13.119], [2.437, 2.69, 6.352], [1.888, 5.404, 15.521], [10.167, 6.987, 8.532], [8.399, 5.076, 14.173], [2.559, 4.926, 10.158], [8.23, 1.335, 12.493], [7.506, 3.908, 5.438], [9.595, 9.009, 10.088], [6.058, -0.037, 10.119], [3.308, 9.922, 7.656], [2.871, 1.379, 12.473], [5.055, 7.336, 6.494], [0.704, 9.244, 10.197], [9.063, 7.517, 9.622], [6.381, 5.719, 10.227], [1.357, 3.1, 14.432], [6.747, 9.246, 10.882], [4.313, 6.634, 12.651], [1.452, 8.335, 6.752], [1.031, 9.946, 8.753], [2.488, 6.605, 10.318], [4.281, 3.06, 11.001], [5.306, 8.948, 6.27], [0.365, 0.722, 15.994], [8.835, 6.786, 11.011], [5.923, 6.235, 5.628], [10.247, 4.506, 8.938], [1.723, 9.815, 7.331], [6.281, 4.722, 6.2], [6.855, 5.044, 7.689], [4.933, 3.802, 6.272], [8.547, 2.899, 7.608], [9.44, 5.187, 6.535], [0.447, 2.175, 8.201], [0.943, 2.064, 6.631], [4.836, 10.209, 7.229], [0.38, 3.608, 13.221], [7.884, 2.172, 11.116], [6.583, 9.744, 14.146], [5.912, 0.085, 19.755], [0.392, 5.956, 24.129], [0.387, 8.398, 24.19], [9.141, 2.01, 23.768], [2.138, 6.006, 22.17], [3.887, 5.955, 24.127], [2.139, 0.758, 22.186], [2.138, 7.252, 23.759], [3.958, 3.773, 18.757], [9.353, 3.844, 13.71], [9.138, 8.73, 22.377], [0.448, 10.083, 20.481], [5.64, 2.01, 23.768], [5.564, 3.484, 17.148], [8.987, 0.558, 17.168], [0.168, 8.417, 13.166], [1.981, 6.316, 20.136], [5.635, 6.01, 22.17], [0.838, 7.838, 15.633], [0.391, 4.593, 22.652], [2.138, 3.476, 22.371], [7.389, 8.398, 24.192], [0.389, 3.155, 24.187], [7.623, 9.955, 20.585], [9.138, 7.254, 23.761], [0.373, 4.678, 20.368], [2.414, -0.0, 18.078], [-0.179, 6.531, 17.696], [8.736, 4.394, 18.463], [1.995, 2.587, 19.338], [2.057, 0.698, 19.982], [3.889, 9.845, 22.668], [7.288, 0.975, 18.33], [9.141, 6.006, 22.173], [1.826, 6.787, 17.116], [7.39, 9.846, 22.671], [5.64, 3.481, 22.373], [7.39, 0.713, 24.145], [2.139, 2.008, 23.768], [0.389, 9.845, 22.669], [9.142, 3.476, 22.369], [7.392, 4.592, 22.65], [0.392, 0.711, 24.145], [3.887, 8.396, 24.189], [9.304, 8.891, 20.013], [3.89, 0.71, 24.144], [7.294, 5.014, 20.61], [3.751, 10.131, 20.399], [4.799, 1.934, 19.086], [9.211, 9.24, 18.015], [5.64, 8.734, 22.381], [7.392, 3.155, 24.183], [5.639, 0.762, 22.186], [5.638, 7.252, 23.759], [3.773, 4.588, 20.523], [9.074, 5.767, 20.042], [9.355, 6.367, 14.624], [3.888, 4.592, 22.652], [2.138, 8.731, 22.378], [5.482, 5.46, 18.556], [9.14, 0.757, 22.187], [2.255, 5.173, 18.365], [7.387, 5.958, 24.123], [1.904, 7.882, 18.8], [0.21, 3.433, 18.623], [2.4, 10.038, 14.829], [5.697, 8.559, 19.523], [3.888, 3.153, 24.184], [7.101, 4.871, 17.312], [3.801, 8.724, 18.672], [5.868, 6.605, 20.153], [0.912, 5.066, 12.707], [7.913, 7.364, 19.812], [0.03, 7.278, 20.386], [9.159, 7.602, 16.523], [5.112, -0.379, 17.827], [3.834, 7.154, 20.143], [3.624, 7.774, 16.861], [0.246, 3.766, 16.704], [-0.508, 1.639, 18.457], [5.713, 1.5, 17.134], [5.043, 5.178, 12.447], [5.454, 7.614, 13.211], [3.041, 6.938, 13.674], [7.439, 1.458, 15.824], [4.565, 8.905, 14.937], [7.415, 6.814, 16.92], [4.408, 0.966, 15.682], [7.843, 8.251, 12.499], [6.907, 1.115, 13.932], [1.014, 6.672, 13.851], [2.476, 0.943, 16.288], [7.517, 4.535, 15.393], [0.451, 9.632, 14.707]]}, "run_times": ["melt and quench of 2 cells with the learned potential PET-MAD, 64 runs (167 atoms): 2,199 to 6,487 s each on 4 vCPUs (AMD EPYC, Intel Xeon).", "r²SCAN relaxation, 127 runs (167 atoms): 126 to 1,233 s each on 16 vCPUs (AMD EPYC, Intel Xeon).", "HSE06 single point, 4 runs (167 atoms): 661 to 1,401 s each on 16 vCPUs (AMD EPYC, Intel Xeon)."]}